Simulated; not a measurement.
{"formula": "LuTaO4", "space_group": "C2/c", "property": "point defect", "of": {"defect": "Ta on Lu's site"}, "method": {"name": "r²SCAN supercell at one k-point, searched from several starting structures in PBEsol, relaxed in VASP, given its energies by single points in our DFT code, corrected for its size, and set against HSE06's band edges", "program": "VASP 6.6.1 for the supercells' structures, with our DFT code for their energies, our DFT code for the band edges and the permittivity, our DFT code for the search for higher spins, and pydefect 0.10.1 for the correction", "known_error": "This sort of defect wasn't checked systematically, but donors' levels deeper than 0.1 eV were 0.4 eV from measured ones on average, and anion vacancies' 0.6 eV; formation energies were 0.5 eV off for Schottky and Frenkel pairs, nearly all in halides, and a like calculation of neutral oxygen vacancies was 0.8 eV off. All those tests but the oxygen vacancies' had VASP's energies for the supercells, and not our DFT code's. For those energies the cells weren't relaxed again in our DFT code, which would usually change the energies only slightly. A capture's relaxation and emission peak are more sensitive to that."}, "notes": ["Charges from +2 to −4 were calculated, in a supercell of 60 atoms whose images lie 9.7 Å apart. There, at one mean-value k-point, away from Γ, VASP relaxed 27 defect structures with PBEsol, and then, with r²SCAN, the best at each charge that the defect held. A relaxation stops, often at its first step in the second functional, once it is predicted to gain under 4 meV more in the first or 8 meV in the second, and that gain is counted. One that runs out of steps may have up to 50 meV left. The size correction (after Kumagai and Oba) uses a static permittivity of 14 to 29 by axis.", "Where Ta has a partly filled d or f shell, its levels are less sure, since r²SCAN misplaces such a shell.", "The remaining notes are on the crystal's structure and ground state.", "In a wide-gap oxide of Ti, V, Nb, Ta, Mo or W, the gap in r²SCAN is typically 0 to 15% below the measured edge of absorption, by our tests."], "caution": "Some of these results are doubtful; see the notes after them.", "structure": {"cell": {"a": 6.918, "b": 10.831, "c": 5.025, "beta": 131.04}, "sites": [["Lu", "4e", 0, 0.1314, 0.25], ["Ta", "4e", 0, 0.6033, 0.25], ["O", "8f", 0.1612, 0.2887, 0.6608], ["O", "8f", 0.246, 0.4684, 0.2173]], "relaxed_in": "r²SCAN", "starting_structure": "a calculated one from the Materials Project"}, "values": {"host_band_gap_eV": 5.72, "stable_charges": null, "transition_levels": [{"charges": "+2/+1", "above_valence_band_eV": 4.01, "below_conduction_band_eV": 1.71}, {"charges": "+1/0", "above_valence_band_eV": 4.95, "below_conduction_band_eV": 0.77}, {"charges": "0/-1", "above_valence_band_eV": 5.19, "below_conduction_band_eV": 0.53}, {"charges": "-1/-2", "above_valence_band_eV": null, "below_conduction_band_eV": null}, {"charges": "-2/-4", "above_valence_band_eV": null, "below_conduction_band_eV": null}], "formation_energy_with_fermi_level_at_valence_band_top_eV": {"+2": -6.97, "+1": -2.96, "0": 1.98, "-1": 7.17, "-2": null, "-3": 18.15, "-4": null}, "formation_energy_with_fermi_level_in_mid_gap_eV": -1.25, "growth_for_these_energies": {"favours_the_defect": "most", "chemical_potentials_from_elements_at_0_K_eV": {"Ta": -0.11, "Lu": -3.89}, "in_equilibrium_with": ["solid Ta₄O₅ (structure by analogy)", "solid Ta₂O₅ (structure by analogy)"]}, "opposite_growth": {"chemical_potentials_from_elements_at_0_K_eV": {"Ta": -8.73, "Lu": -8.0}, "in_equilibrium_with": ["O₂ gas at 1000 K and 1 bar", "solid Lu₂O₃ from the Materials Project"], "adds_to_formation_energy_eV": 4.51}, "unpaired_electrons": {"+2": 0, "+1": 1, "0": null, "-1": 1, "-2": 0, "-4": 0}, "capture_of_a_carrier": {"charge_before": 1, "captures": "hole", "zero_phonon_line_eV": 4.01, "relaxation_energy_eV": 0.9, "mean_phonon_energy_meV": 74, "huang_rhys_factor": 12.2, "classical_barrier_to_nonradiative_capture_eV": 2.68, "emission_peak_if_radiative_eV": 3.11, "emission_width_at_300_K_eV": 0.64}}, "ground_state": {"method": "r²SCAN", "program": "our DFT code", "energy_above_hull_meV_per_atom": 0, "magnetic_order": "none"}, "notes_on_the_results": {"notes": ["Aligned by the mean electrostatic potential, HSE06's valence-band top lies 0.74 eV below r²SCAN's, and its conduction-band bottom 0.37 eV above r²SCAN's, whose gap is 4.60 eV with the supercell's settings. These values leave out spin–orbit coupling, which narrows the ground state's gap by 0.05 eV. Unless it is said below, a deep level stays put while those edges move, so its depth changes by that edge's shift.", "The formation energies and levels are from single points in our DFT code with r²SCAN, at the same k-point, on the structures that VASP relaxed: the perfect cell's and the defect's at charges of +2, +1, 0, −1, −2, −3 and −4. The elements' energies are our DFT code's too, as the chemical potentials are. The structures, the spins, the orbitals that decide which states count and the relaxation that follows a capture are VASP's. So are r²SCAN's own gap and band edges above, and the energy by which the perfect crystal traps a carrier, which therefore compares only roughly with the energies here.", "At a charge of +2, it has 8 O at 2.04 to 2.29 Å, where Lu had 8 O at 2.25 to 2.42 Å. At a charge of +1, with one unpaired electron and 85% of the atoms' spin on one Ta, it has 8 O at 2.14 to 2.29 Å, where Lu had 8 O at 2.25 to 2.42 Å. At a charge of 0, with two unpaired electrons and 69% of the atoms' spin on one Ta, it has 8 O at 2.14 to 2.47 Å, where Lu had 8 O at 2.25 to 2.42 Å. At a charge of −1, with one unpaired electron and 70% of the atoms' spin on one Ta, it has 8 O at 2.03 to 2.56 Å, where Lu had 8 O at 2.25 to 2.42 Å, and lies 0.3 Å off the site. At a charge of −4, it has 4 O at 2.10 to 2.13 Å, where Lu had 8 O at 2.25 to 2.42 Å (of which 4 O are now 2.70 to 3.31 Å away), and lies 1.0 Å off the site.", "At a charge of −2 it or the atoms near it can rearrange, but the best such structure that was found misses being stable by 0.26 eV where it comes nearest: it has 5 O at 2.02 to 2.37 Å, where Lu had 8 O at 2.25 to 2.42 Å (of which 3 O are now 2.69 to 3.05 Å away), and lies 0.8 Å off the site.", "Where a closed shell's last filled and first empty orbitals lay close in energy and were at least partly localised, our DFT code relaxed it in r²SCAN both without spin and as a triplet. For the charge of 0, where they lay 0.79 eV apart, the triplet was then relaxed in VASP too, and there it lies 0.06 eV lower than the closed shell, and so takes its place. So the spin at 0 is unsure in r²SCAN. No state with opposed spins and no net moment was sought.", "At a charge of +1 the defect can capture a hole from the valence-band top, which frees 4.01 eV. The atoms then move, by 1.8 amu^½ Å in mass-weighted distance, and give 0.90 eV to phonons, so the emission peaks at 3.11 eV. Of that relaxation, 0.41 eV is the correction for the cell's size, mostly for the ions' polarisation beyond it. The motion and its forces are only those within the cell. By the forces that set off that motion, the phonons' mean energy is 74 meV, and so the Huang–Rhys factor is 12. That makes the band 0.61 eV wide at half its height in the cold, and 0.64 eV at 300 K. The two states' parabolas cross 2.7 eV up, which is the classical barrier to capture without light. Any error in HSE06's gap passes into these energies. Stiff modes rule the phonons' mean energy, so the Huang–Rhys factor is a lower bound. The hole is taken from its band's edge, though by this method it first traps itself in this crystal, by 0.37 eV, which would lower the zero-phonon line by as much. In our tests in GaN, this method's emission peaks were 0.15 to 0.9 eV too low.", "The closed shell at a charge of −2 came out unstable beside a stable open one, from whose structure it wasn't started. So a lower form or spin of it may have been missed, and its energy and levels aren't settled.", "These numbers aren't settled, and are only for information. The charges that came out stable are +2, +1, 0, −1 and −4. With the Fermi level at the valence-band top, the formation energy came out at 12.90 eV at a charge of −2.", "O₂ is taken as no richer than at 1000 K and 1 bar, and all else is at 0 K. With the Fermi level less than 3.49 eV above the valence-band top its energy is below zero, so it would form until it had pushed the Fermi level back.", "By this method, the last electron at a charge of −1 is bound hardly more deeply, if at all, than one that traps itself in the perfect crystal, which gains 0.64 eV with its self-interaction avoided. So it may belong or pass to the host, and that charge may not be stable. Each charge's spin was chosen in PBEsol, unless a triplet was run as above, and at a k-point that splits degenerate levels, so a higher one may be the true one. Places off the site weren't searched at a charge of +2, and so small an ion may lie lower at one. Only the nearest neighbours are listed, so longer bonds may be left out. In such a compound of Ta, HSE06's gap may be too wide as well as too narrow, and the levels' depths err with it. The edges' error also passes into the formation energies of charged states, and of those with a shallow or localised carrier.", "Another form of this crystal is 3 meV per atom lower, so this one may be unstable to a distortion that this supercell can't hold.", "At one or more charges, the potentials at the distant atoms, on which the correction for the supercell's size is aligned, disagree among themselves. So that correction is unusually uncertain there, and the values that it's likeliest to spoil aren't given."]}, "run_times": {"this_property": ["Our DFT code, r²SCAN single point, 9 runs: from 8 s (12 atoms, 75 k-points) to 2.6 min (60 atoms, 1 k-point, spin-polarised, charged cell) on 4 vCPUs, summing to 9.9 min.", "Our DFT code, HSE06 single point with band energies (12 atoms, 45 k-points, bands at 4 k-points): 45 s on 16 vCPUs (AMD EPYC).", "Our DFT code, r²SCAN single point with band energies (12 atoms, 147 k-points, bands at 4 k-points): 12 s on 4 vCPUs (AMD EPYC).", "Our DFT code, r²SCAN DFPT Γ-point phonons, permittivity and Born charges with their ground state (12 atoms, 75 k-points, further k-points of its own for the field's response): 20 s on 16 vCPUs (AMD EPYC).", "pydefect, finite-size charge corrections, 29 runs: 2 to 3 s each on 4 vCPUs (AMD EPYC), summing to 72 s.", "Our DFT code, r²SCAN relaxation of a supercell's atoms, to compare its spins, 2 runs (60 atoms, 1 k-point): 3.1 min (3 steps) and 12 min (spin-polarised, 7 steps) on 4 vCPUs (Intel Xeon).", "Its runs, timed or not, include those on the perfect crystal, and any on an element, but not those behind its hull of competing phases."]}}